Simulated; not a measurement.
{"material": "amorphous Al₅₆Ta₂₅Sr₁₉ oxide", "family": "amorphous high-κ oxides", "design": {"base": "Al", "second": "Ta", "second_percent": 25, "third": "Sr", "third_percent": 19, "fourth": null, "fourth_percent": 0, "nitrogen": 0}, "nominal_atomic_percent": {"Al": 21.09, "O": 62.34, "Sr": 7.16, "Ta": 9.42}, "method": "One cell of this glass, which learned potentials quenched from the melt and DFT then relaxed. One cell's values scatter about the glass's. Springs kept the hot anions from pairing. So fast a quench leaves more disorder than a real glass has, and the composition may really crystallise or unmix. VASP then calculated the cells in r²SCAN+rVV10 at one k-point, without spin. A cell counts as relaxed if no force is over 0.15 eV/Å. A learned potential proposes how the ions follow a strain or a field, and directions in which it slides are pinned. That can leave one cell's modulus a fifth too high. The moduli are Voigt's averages, an upper bound. Neighbours are counted within 1.32 times the cation's usual distance to its three nearest anions, and their means are over the cations. The mean bond length averages each kind of bond's median. The formation energy is from the elements' crystals and molecules, whose runs had their own cutoff and k-meshes, with no correction. The electrons' responses are plain r²SCAN's. The spectrum is of independent electrons on a finer mesh, with the empty bands raised by HSE06's shift. Tauc's line is fitted where α is 30,000 to 200,000 per cm, and no gap is given where it ends well below the cells' lowest transitions. The index is at 633 nm, from ε∞ in a finite field, with that spectrum's dispersion.", "check_against_measurements": {"summary": "Against measurements on dense films and bulk glasses of oxides and oxynitrides, this method's mean error, and its root-mean-square error in a change, were: density 1% low and 5% (45 cases); Young's modulus 18% low and 21% (29 cases); index 1% high and 3% (34 cases); dielectric constant κ 3% low and 37% (76 cases); Tauc gap 13% low and 23% (31 cases, and 1 with no value). Over amorphous materials of all sorts, they were 1% high and 2% for 50 bond lengths, and 1% high and 13% for 53 coordination numbers. No formation energy or thermal conductivity was compared.", "properties": {"density": {"bar": "met", "least_change_taken_as_resolved": "12%"}, "Young's modulus": {"bar": "missed, with an error in a change of 21% (23% among films), against a bar of 11% and 64% for predicting no change", "least_change_taken_as_resolved": "26%"}, "refractive index": {"bar": "missed, with an error in a change of 4.1% among films, against a bar of 3.5% and 19% for predicting no change", "least_change_taken_as_resolved": "7%"}, "dielectric constant κ": {"bar": "missed, with an error in a change of 37% (45% among films), against a bar of 15% and 90% for predicting no change", "least_change_taken_as_resolved": "57%"}, "Tauc gap": {"bar": "missed, with an error in a change of 23%, against a bar of 9% and 39% for predicting no change", "least_change_taken_as_resolved": "26%"}, "mean bond length": {"bar": "missed, with an error in a change of 2.7% among films, against a bar of 2% and 22% for predicting no change", "least_change_taken_as_resolved": "4%"}, "mean coordination number": {"bar": "missed, with an error in a change of 13% (15% among films), against a bar of 10% and 69% for predicting no change", "least_change_taken_as_resolved": "17%"}}}, "atoms_in_the_cell": {"Al": 21, "O": 61, "Sr": 7, "Ta": 9}, "density_g_per_cm3": 5.036, "mean_coordination": 5.297, "mean_bond_length_angstrom": 2.048, "formation_energy_ev_per_atom": -3.231, "failures": ["It gave no elastic constants. They came out unstable, which this method's noise can cause."], "structure_from_the_learned_potential": {"cubic_cell_side_angstrom": 10.764, "positions_angstrom": {"Al": [[8.071, 6.519, 9.603], [3.112, 9.251, 10.41], [4.085, 0.595, 5.571], [1.49, 5.991, 1.567], [4.738, 4.683, 3.932], [9.81, 5.141, 0.795], [7.013, 10.162, 5.196], [9.285, 9.963, 2.521], [0.267, 7.609, 9.88], [9.543, 9.815, 6.87], [6.38, 2.253, 4.518], [3.535, 3.683, 6.502], [7.476, 7.464, 1.719], [5.315, 2.686, 2.127], [9.35, 1.155, 4.324], [5.159, 3.389, 9.685], [2.503, 6.074, 4.582], [0.499, 6.912, 6.871], [7.834, 4.488, 2.651], [9.317, 1.954, 0.985], [8.676, 9.386, 10.449]], "O": [[8.609, 6.019, 1.829], [3.669, 10.112, 4.242], [5.949, 0.787, 5.536], [7.689, 7.703, 3.533], [3.855, 10.349, 7.092], [5.828, 8.882, 5.092], [6.883, 6.954, 0.07], [10.123, 10.212, 0.311], [3.126, 6.36, 1.216], [6.946, 6.499, 8.241], [8.217, 10.497, 3.97], [4.065, 3.847, 2.495], [3.168, 9.35, 1.387], [6.455, 3.749, 8.597], [4.453, 10.246, 9.683], [3.534, 2.829, 9.121], [5.624, 1.359, 8.878], [10.318, 8.328, 6.46], [4.36, 4.979, 7.362], [5.614, 7.601, 2.051], [9.211, 5.235, 9.897], [8.225, 9.047, 1.373], [9.68, 1.037, 2.496], [10.019, 2.69, 7.242], [8.13, 2.198, 5.119], [0.787, 6.614, 8.548], [6.89, 2.932, 2.856], [10.574, 9.098, 3.243], [3.994, 1.99, 6.775], [0.231, 6.85, 0.697], [9.898, 10.522, 8.47], [10.615, 2.571, 4.734], [1.326, 5.832, 3.3], [2.576, 1.197, 2.151], [7.884, 4.227, 6.667], [1.39, 9.041, 9.819], [10.707, 1.909, 10.484], [6.301, 5.362, 3.204], [0.794, 4.451, 0.951], [5.518, 3.67, 5.268], [4.944, 1.496, 3.404], [9.007, 3.624, 1.429], [3.084, 4.421, 4.934], [5.543, 10.64, 1.431], [1.766, 3.415, 6.911], [2.39, 0.582, 10.119], [4.935, 4.938, 10.536], [9.247, 7.933, 9.62], [8.93, 4.655, 4.046], [10.287, 0.293, 5.751], [1.498, 0.803, 7.922], [2.192, 1.219, 5.181], [7.814, 9.949, 6.745], [1.805, 7.129, 5.734], [5.267, 2.323, 0.411], [7.873, 1.275, 0.157], [7.16, 9.828, 9.671], [6.301, 6.354, 5.722], [4.136, 7.796, 9.925], [4.128, 6.477, 4.046], [10.417, 5.426, 6.265]], "Sr": [[5.712, 8.724, 7.878], [1.745, 3.109, 3.402], [2.516, 2.834, 0.443], [9.913, 6.955, 3.994], [1.396, 9.467, 4.894], [7.705, 1.756, 7.642], [0.347, 4.239, 8.802]], "Ta": [[0.878, 1.812, 6.417], [4.8, 6.654, 0.475], [6.191, 0.473, 10.549], [3.868, 10.708, 2.485], [5.951, 7.274, 4.106], [9.407, 3.925, 5.676], [6.235, 5.082, 7.183], [0.49, 0.197, 9.744], [3.658, 0.921, 8.497]]}}, "structure_relaxed_by_dft": {"cubic_cell_side_angstrom": 10.766, "positions_angstrom": {"Al": [[8.072, 6.513, 9.597], [3.111, 9.261, 10.422], [4.077, 0.599, 5.582], [1.486, 5.992, 1.584], [4.749, 4.69, 3.938], [9.812, 5.148, 0.796], [7.016, 10.17, 5.19], [9.29, 9.972, 2.491], [0.264, 7.602, 9.884], [9.547, 9.814, 6.88], [6.388, 2.256, 4.512], [3.518, 3.683, 6.513], [7.467, 7.468, 1.712], [5.324, 2.695, 2.118], [9.357, 1.146, 4.321], [5.157, 3.374, 9.677], [2.511, 6.076, 4.597], [0.505, 6.911, 6.874], [7.839, 4.499, 2.644], [9.317, 1.965, 0.984], [8.68, 9.391, 10.437]], "O": [[8.608, 6.03, 1.827], [3.678, 10.115, 4.257], [5.946, 0.792, 5.524], [7.685, 7.717, 3.522], [3.851, 10.358, 7.096], [5.833, 8.888, 5.114], [6.878, 6.94, 0.064], [10.121, 10.208, 0.337], [3.119, 6.356, 1.22], [6.96, 6.504, 8.228], [8.221, 10.498, 3.959], [4.073, 3.848, 2.503], [3.163, 9.356, 1.399], [6.456, 3.754, 8.596], [4.457, 10.254, 9.688], [3.524, 2.833, 9.115], [5.619, 1.375, 8.884], [10.323, 8.327, 6.461], [4.353, 4.98, 7.361], [5.607, 7.608, 2.05], [9.212, 5.228, 9.894], [8.215, 9.052, 1.358], [9.68, 1.048, 2.492], [10.02, 2.69, 7.24], [8.138, 2.194, 5.115], [0.781, 6.606, 8.552], [6.893, 2.951, 2.858], [10.568, 9.106, 3.239], [3.998, 2.0, 6.777], [0.226, 6.826, 0.691], [9.906, 10.498, 8.487], [10.618, 2.559, 4.735], [1.325, 5.85, 3.32], [2.589, 1.209, 2.155], [7.887, 4.228, 6.66], [1.387, 9.033, 9.836], [10.71, 1.912, 10.498], [6.308, 5.377, 3.202], [0.792, 4.44, 0.991], [5.533, 3.676, 5.266], [4.969, 1.486, 3.379], [9.003, 3.634, 1.427], [3.089, 4.421, 4.939], [5.555, 10.625, 1.429], [1.757, 3.413, 6.906], [2.393, 0.57, 10.133], [4.928, 4.922, 10.533], [9.25, 7.927, 9.627], [8.93, 4.661, 4.04], [10.289, 0.285, 5.757], [1.497, 0.806, 7.94], [2.198, 1.211, 5.188], [7.821, 9.969, 6.738], [1.829, 7.138, 5.755], [5.258, 2.313, 0.41], [7.882, 1.279, 0.153], [7.165, 9.833, 9.656], [6.298, 6.355, 5.715], [4.129, 7.802, 9.934], [4.128, 6.473, 4.046], [10.432, 5.431, 6.25]], "Sr": [[5.711, 8.718, 7.864], [1.736, 3.121, 3.403], [2.528, 2.847, 0.45], [9.898, 6.972, 4.008], [1.397, 9.468, 4.88], [7.704, 1.754, 7.646], [0.354, 4.229, 8.815]], "Ta": [[0.873, 1.8, 6.423], [4.799, 6.646, 0.473], [6.195, 0.468, 10.552], [3.878, 10.713, 2.497], [5.95, 7.288, 4.102], [9.411, 3.923, 5.668], [6.231, 5.077, 7.177], [0.493, 0.188, 9.768], [3.656, 0.924, 8.501]]}}, "run_times": ["melt and quench on the learned potential PET-MAD-S 1.6 (with VASP's single points, to correct its pressure), 6 runs (98 to 99 atoms): 6,268 to 6,761 s each on 4 vCPUs (AMD EPYC).", "r²SCAN+rVV10 relaxation in VASP, 6 runs (98 to 99 atoms): 296 to 412 s each on 16 vCPUs (AMD EPYC, Intel Xeon).", "r²SCAN response to a field in VASP, 4 runs (98 to 99 atoms): 676 to 2,237 s each on 16 vCPUs (AMD EPYC, Intel Xeon).", "r²SCAN+rVV10 force constants in VASP, 4 runs (98 to 99 atoms): 638 to 703 s each on 16 vCPUs (AMD EPYC, Intel Xeon).", "r²SCAN+rVV10 elastic constants in VASP, 5 runs (98 to 99 atoms): 806 to 1,832 s each on 16 vCPUs (AMD EPYC, Intel Xeon).", "HSE06 levels in VASP, 4 runs (98 to 99 atoms): 143 to 270 s each on 16 vCPUs (AMD EPYC, Intel Xeon).", "r²SCAN optical spectrum in VASP, 4 runs (98 to 99 atoms): 447 to 974 s each on 16 vCPUs (AMD EPYC, Intel Xeon).", "r²SCAN+rVV10 elastic constants in VASP, with no result: 1,029 s on 16 vCPUs (Intel Xeon)."]}